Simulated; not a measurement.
{"material": "amorphous SiO₂/largely crystalline HfO₂ with an oxide layer of Be, at 3.6×10¹⁴ cations/cm²", "family": "thinner and thicker dipole layers between amorphous silica and largely crystalline hafnia", "design": {"dopant": "Be", "codopant": null, "share": 50, "cations": 4}, "added_cations_1e14_per_cm2": {"Be": 3.63}, "method": "Learned potentials made this structure. NEP89 quenched the two films, and PET-MAD relaxed them, and then, with every mass set to 25 u, melted the middle of the stack at 5000 K, held it at 3200 K for 4.5 ps, cooled it to 1400 K in 9 ps and then to 100 K, and relaxed it. r²SCAN at 500 eV (PAW, Γ point, dipole correction) then relaxed it for up to 12 steps, towards 0.12 eV/Å. Atoms tagged 0 stayed where the potentials put them, and those tagged 2 moved as one body. The undoped stacks' and crystalline oxides' values were calculated beforehand in the DFT code, with the same PAW files. A threshold shift is the vacuum step of a blank, which is the same stack with a layer of HfO₂, less this stack's. The blank's layer has as many cations as this one. What HSE06 adds to the blank is taken from a blank with eight. No cell was tested for whether bonds still join the silica to the hafnia.", "check_against_measurements": "At this dose the method failed its check. With La, Al and Y, mean shifts from the blank were 0.165 V off, where predicting no shift gives 0.166, though the three came out in the measured order. From the stack with no layer, which wasn't the check's zero, they were 0.05 V off. The measured values were interpolated or scaled from other doses, and the other elements and quantities are unchecked at this one. No measured shift was compared for Be.", "limits": "There is no silicon channel, gate metal or fixed charge, and the layer was put at the interface by hand. The potentials have no explicit long-range electrostatics. PET-MAD's energies favour large dipoles more than r²SCAN's do, so it probably exaggerates differences between layers. The slab's free faces can set its gap. The melt's height is fixed by an assumed volume for each oxide, which the added thickness mostly repeats.", "note": "This is one small glass. Its step scatters from glass to glass by 0.6 to 1.2 V, depending on the layer, so only the mean of many is a prediction. A state's shares are as the DFT code divides it among the atoms, and another division would give other shares.", "zero_of_the_shifts": "The blank only adds HfO₂ to HfO₂, which should shift nothing, yet its vacuum step lies 0.21 ± 0.05 V from that of the stack with no layer, for an unknown cause. So the zero of these shifts is unsure by about that much, and those from the blank were mostly more negative than the measured ones.", "threshold_shift_of_all_cells_V": {"mean": 0.007, "standard_error": 0.064, "cells": 128, "mean_from_the_stack_with_no_layer": 0.22}, "r2SCAN": {"vacuum_step_hafnia_less_silica_eV": -0.812, "slab_gap_eV": 4.013, "highest_filled_state_shares": {"O": 0.96, "Si": 0.0, "Hf": 0.04, "Be": 0.0}, "lowest_empty_state_shares": {"O": 0.43, "Si": 0.01, "Hf": 0.53, "Be": 0.03}, "threshold_shift_V": -1.041, "largest_force_left_eV_per_angstrom": 0.534, "dopants": {"Be": {"effective_coordination_number": 2.93, "oxygen_bond_angstrom": 1.535, "share_of_its_oxygens_on_Si": 0.27, "share_of_its_oxygens_on_Hf": 0.82}}, "Si_O_Si_bridges": 40, "oxygens_on_one_Si": 16, "O_O_bonds": 0}, "structure_from_the_learned_potentials": {"cell_angstrom": [10.5, 10.5, 27.0], "elements": "O O O O Si O Si O O O O O Si O O Si Si Si O Si Si O O O Si O Si O O Si O O O Si O O O O O Si Si O O Si O O O O O Si Si O O O O O O Si Si O Si O O O Si Si O O Si O O Si O O Hf Hf O O O O O O O O O Hf Hf O Hf O Hf Hf Hf Hf O O Hf O Hf O O O O O O O O Hf Hf O Hf Hf Hf O O O Hf O O O O O O Hf O Hf O O O O O O Hf Hf O O O Hf O O O O Hf Hf Be Be O O Be Be O O", "tags": "10110000110111101011100100001110110111110001000101110100000011100101001011211212112221121211122221221211121222221122222121121111121221211112221211111111", "positions_angstrom": [[4.19, 8.115, 10.116], [8.443, 6.073, 7.77], [9.818, 6.302, 17.361], [5.01, 10.004, 11.75], [9.724, 2.888, 8.252], [2.887, 0.908, 7.956], [4.263, 3.494, 6.924], [10.034, 6.24, 5.76], [10.104, 9.143, 12.298], [2.133, 10.031, 12.127], [4.219, 4.968, 6.257], [1.696, 8.184, 13.921], [3.552, 1.805, 9.209], [4.619, 5.668, 10.55], [3.187, 4.129, 12.005], [7.697, 0.242, 5.782], [2.911, 2.541, 12.007], [8.454, 5.959, 6.137], [7.751, 5.057, 10.056], [0.756, 5.626, 11.019], [4.487, 5.077, 12.056], [3.634, 6.554, 8.119], [2.22, 6.694, 5.955], [0.099, 1.109, 11.566], [1.938, 1.7, 6.87], [7.77, 4.581, 5.547], [6.352, 8.117, 6.041], [4.83, 7.526, 5.897], [9.993, 6.381, 10.218], [5.366, 1.05, 11.457], [9.568, 5.416, 14.835], [3.028, 2.708, 6.168], [8.919, 8.824, 8.943], [9.014, 5.57, 9.185], [8.655, 2.882, 7.064], [9.369, 2.161, 9.671], [6.11, 7.761, 11.996], [5.887, 9.336, 15.671], [2.53, 2.044, 10.474], [10.03, 2.57, 11.128], [7.491, 9.409, 8.424], [9.236, 10.458, 5.338], [0.541, 7.594, 7.855], [0.623, 10.063, 11.478], [6.641, 9.567, 5.309], [3.904, 3.24, 8.516], [10.012, 4.357, 8.886], [6.596, 9.437, 9.806], [6.643, 8.289, 7.624], [3.598, 6.639, 9.737], [2.659, 9.447, 13.525], [0.814, 9.388, 10.008], [7.672, 0.173, 7.416], [6.509, 6.686, 15.505], [0.144, 10.117, 7.623], [0.609, 8.67, 5.454], [5.844, 3.1, 6.753], [0.024, 8.908, 8.703], [0.727, 7.261, 6.255], [7.322, 1.73, 5.229], [0.015, 6.148, 15.908], [0.44, 3.962, 11.153], [2.106, 6.166, 10.262], [1.306, 0.767, 5.698], [0.179, 10.134, 5.992], [5.524, 8.745, 10.86], [0.671, 2.4, 7.671], [10.209, 7.721, 15.351], [3.73, 6.478, 6.521], [7.495, 7.1, 5.495], [4.941, 1.291, 9.874], [7.357, 3.101, 6.136], [8.033, 8.802, 14.078], [10.006, 1.724, 18.08], [7.405, 7.14, 21.343], [2.892, 6.743, 14.631], [7.322, 8.318, 17.808], [8.553, 1.89, 21.77], [1.839, 2.312, 13.177], [8.879, 3.641, 19.958], [8.837, 2.964, 12.244], [3.916, 7.351, 16.194], [3.302, 5.386, 21.768], [0.905, 3.637, 19.765], [0.866, 8.889, 21.723], [9.087, 8.239, 16.989], [8.897, 1.696, 16.41], [8.554, 8.888, 21.771], [6.416, 3.64, 17.548], [6.153, 3.642, 19.758], [1.344, 1.831, 15.019], [7.721, 4.726, 11.952], [6.211, 7.983, 14.039], [7.405, 3.64, 21.344], [3.308, 8.893, 21.767], [6.112, 8.891, 21.712], [4.744, 8.892, 20.237], [7.969, 3.652, 16.23], [9.996, 8.89, 20.248], [3.307, 1.89, 21.766], [8.161, 1.153, 14.316], [3.624, 3.64, 19.95], [0.153, 0.468, 15.841], [5.894, 4.363, 12.402], [10.202, 9.212, 18.149], [3.629, 7.141, 19.958], [4.311, 1.845, 12.407], [4.744, 1.892, 20.237], [7.408, 0.139, 21.344], [0.863, 1.892, 21.725], [9.996, 1.891, 20.25], [2.158, 3.639, 21.347], [1.04, 0.283, 17.714], [1.551, 5.73, 15.692], [8.877, 7.143, 19.952], [6.108, 5.391, 21.715], [2.158, 7.14, 21.348], [6.155, 7.139, 19.756], [0.907, 7.143, 19.764], [5.445, 5.377, 18.069], [3.628, 0.143, 19.95], [4.787, 3.17, 16.743], [4.186, 6.062, 13.319], [2.162, 0.14, 21.349], [2.321, 1.836, 16.768], [5.702, 7.153, 17.298], [8.241, 6.376, 12.775], [4.065, 8.684, 13.965], [2.264, 9.372, 17.268], [0.86, 5.394, 21.716], [8.247, 10.185, 16.365], [8.55, 5.393, 21.767], [4.741, 5.39, 20.239], [3.835, 9.505, 16.164], [6.112, 1.893, 21.711], [4.878, 8.896, 18.078], [10.215, 2.954, 15.344], [9.777, 7.506, 13.331], [2.68, 0.103, 14.683], [8.88, 0.14, 19.958], [0.906, 0.139, 19.768], [6.155, 0.139, 19.758], [6.453, 10.267, 17.553], [9.992, 5.393, 20.243], [3.885, 1.985, 16.832], [8.054, 10.189, 14.757], [4.645, 0.666, 17.045], [6.847, 1.424, 11.87], [9.167, 4.085, 15.359], [7.906, 1.691, 12.894], [7.149, 1.694, 17.671], [0.649, 6.234, 12.505]]}, "structure_after_r2SCAN": {"cell_angstrom": [10.5, 10.5, 27.0], "elements": "O O O O Si O Si O O O O O Si O O Si Si Si O Si Si O O O Si O Si O O Si O O O Si O O O O O Si Si O O Si O O O O O Si Si O O O O O O Si Si O Si O O O Si Si O O Si O O Si O O Hf Hf O O O O O O O O O Hf Hf O Hf O Hf Hf Hf Hf O O Hf O Hf O O O O O O O O Hf Hf O Hf Hf Hf O O O Hf O O O O O O Hf O Hf O O O O O O Hf Hf O O O Hf O O O O Hf Hf Be Be O O Be Be O O", "tags": "10110000110111101011100100001110110111110001000101110100000011100101001011211212112221121211122221221211121222221122222121121111121221211112221211111111", "positions_angstrom": [[4.13, 8.065, 10.1], [8.443, 6.073, 7.77], [9.415, 5.589, 16.574], [4.943, 9.974, 11.682], [9.724, 2.888, 8.252], [2.887, 0.908, 7.956], [4.263, 3.494, 6.924], [10.034, 6.24, 5.76], [9.994, 9.402, 12.099], [2.16, 9.979, 12.041], [4.219, 4.968, 6.257], [1.587, 8.218, 13.946], [3.532, 1.824, 9.215], [4.622, 5.547, 10.471], [3.236, 4.144, 12.178], [7.697, 0.242, 5.782], [2.924, 2.538, 12.093], [8.454, 5.959, 6.137], [7.863, 4.863, 10.19], [0.745, 5.62, 10.965], [4.612, 4.99, 11.992], [3.634, 6.554, 8.119], [2.22, 6.694, 5.955], [0.37, 1.172, 11.322], [1.938, 1.7, 6.87], [7.77, 4.581, 5.547], [6.352, 8.117, 6.041], [4.83, 7.526, 5.897], [9.979, 6.415, 10.194], [5.336, 1.011, 11.401], [9.192, 4.66, 14.142], [3.028, 2.708, 6.168], [8.921, 8.844, 8.978], [8.971, 5.527, 9.212], [8.655, 2.882, 7.064], [9.344, 2.14, 9.633], [6.078, 7.714, 11.836], [5.675, 9.014, 15.446], [2.579, 2.168, 10.504], [10.064, 2.526, 11.064], [7.491, 9.409, 8.424], [9.236, 10.458, 5.338], [0.541, 7.594, 7.855], [0.703, 10.112, 11.34], [6.641, 9.567, 5.309], [3.904, 3.24, 8.516], [10.012, 4.357, 8.886], [6.556, 9.458, 9.764], [6.643, 8.289, 7.624], [3.6, 6.574, 9.723], [2.628, 9.382, 13.439], [0.924, 9.314, 9.944], [7.672, 0.173, 7.416], [6.671, 6.489, 15.4], [0.144, 10.117, 7.623], [0.609, 8.67, 5.454], [5.844, 3.1, 6.753], [0.024, 8.908, 8.703], [0.727, 7.261, 6.255], [7.322, 1.73, 5.229], [-0.336, 5.562, 15.121], [0.357, 3.993, 11.183], [2.109, 6.073, 10.206], [1.306, 0.767, 5.698], [0.179, 10.134, 5.992], [5.472, 8.739, 10.78], [0.671, 2.4, 7.671], [9.875, 7.161, 14.769], [3.73, 6.478, 6.521], [7.495, 7.1, 5.495], [4.904, 1.254, 9.83], [7.357, 3.101, 6.136], [7.832, 8.545, 13.777], [9.713, 0.965, 17.797], [7.052, 6.377, 20.976], [2.59, 6.489, 14.15], [7.064, 7.779, 17.644], [8.2, 1.128, 21.403], [1.85, 2.254, 13.246], [8.526, 2.879, 19.59], [8.919, 2.652, 12.226], [3.816, 6.86, 15.7], [2.949, 4.624, 21.401], [0.552, 2.875, 19.398], [0.513, 8.127, 21.356], [8.555, 7.494, 16.406], [8.651, 1.228, 16.155], [8.201, 8.126, 21.404], [6.019, 2.971, 17.162], [5.8, 2.88, 19.391], [1.207, 1.57, 15.04], [7.901, 4.532, 12.129], [5.938, 7.668, 13.844], [7.052, 2.877, 20.977], [2.955, 8.131, 21.4], [5.759, 8.129, 21.345], [4.391, 8.13, 19.87], [7.602, 3.151, 15.938], [9.643, 8.128, 19.881], [2.954, 1.128, 21.399], [8.03, 0.814, 14.119], [3.271, 2.877, 19.582], [-0.019, 0.068, 15.428], [6.006, 4.27, 12.352], [9.805, 8.352, 17.676], [3.276, 6.378, 19.59], [4.341, 1.832, 12.388], [4.391, 1.129, 19.87], [7.055, -0.624, 20.977], [0.51, 1.129, 21.358], [9.643, 1.128, 19.882], [1.805, 2.876, 20.98], [0.564, -0.582, 17.336], [1.252, 5.298, 15.011], [8.524, 6.381, 19.585], [5.755, 4.628, 21.348], [1.805, 6.377, 20.981], [5.802, 6.376, 19.389], [0.554, 6.38, 19.396], [5.093, 4.708, 17.66], [3.275, -0.62, 19.583], [4.459, 2.49, 16.222], [4.392, 6.077, 13.186], [1.809, -0.623, 20.982], [2.028, 1.261, 16.799], [5.458, 6.54, 17.064], [8.191, 6.404, 12.414], [3.957, 8.485, 13.672], [1.966, 8.669, 16.911], [0.507, 4.632, 21.349], [8.072, 9.662, 16.084], [8.197, 4.63, 21.4], [4.388, 4.627, 19.872], [3.619, 9.032, 16.03], [5.759, 1.13, 21.344], [4.583, 8.222, 17.753], [10.049, 2.641, 15.486], [9.567, 7.656, 12.858], [2.733, -0.021, 14.626], [8.528, -0.623, 19.591], [0.553, -0.624, 19.401], [5.802, -0.623, 19.391], [6.283, 9.702, 17.327], [9.639, 4.631, 19.876], [3.578, 1.365, 16.698], [7.861, 9.856, 14.522], [4.37, 0.122, 17.135], [6.843, 1.341, 11.712], [8.869, 3.61, 15.222], [7.92, 1.437, 12.725], [6.921, 1.128, 17.377], [0.728, 6.33, 12.422]]}, "run_times": ["melt and quench of 2 cells with the learned potential PET-MAD, 64 runs (152 atoms): 2,042 to 4,110 s each on 4 vCPUs (AMD EPYC, Intel Xeon).", "r²SCAN relaxation, 128 runs (152 atoms): 95 to 919 s each on 16 vCPUs (AMD EPYC, Intel Xeon).", "HSE06 single point, 4 runs (152 atoms): 384 to 696 s each on 16 vCPUs (AMD EPYC, Intel Xeon)."]}